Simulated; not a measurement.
{"formula": "K2Sc2HfS6", "space_group": "C2/m", "property": "spin–orbit splittings at the band edges", "method": {"name": "r²SCAN with spin–orbit coupling", "program": "dft", "known_error": "In our tests on 11 semiconductors with no atom heavier than tellurium, r²SCAN's split-off energies were typically 5% under the measured ones (in Carrier and Wei, arXiv:cond-mat/0403409), while its gaps are usually too narrow, and its spin splittings have had only one test against measurement (Sakano et al., arXiv:1205.3005)."}, "notes": ["The bands, and so the gap, were made self-consistent with spin–orbit coupling, with no atom moved.", "The crystal has an inversion, which with time reversal keeps every level twofold, so no band's spins are split.", "Coordinates of k are in the reciprocal axes of the conventional cell.", "The remaining notes are on the crystal's structure and ground state.", "The gap in r²SCAN is typically 20 to 30% too narrow, by our tests."], "structure": {"cell": {"a": 6.489, "b": 11.217, "c": 7.778, "beta": 106.37}, "sites": [["K", "4g", 0, 0.1681, 0], ["Sc", "4h", 0, 0.3332, 0.5], ["Hf", "2c", 0, 0, 0.5], ["S", "4i", 0.2644, 0, 0.3107], ["S", "8j", 0.2284, 0.1641, 0.6898]], "relaxed_in": "r²SCAN", "starting_structure": "a calculated one from the Alexandria database"}, "values": {"r²SCAN_gap_without_the_coupling_eV": 2.01, "r²SCAN_gap_with_the_coupling_eV": 1.96, "valence_top_at": "Γ", "conduction_bottom_at": "zone-boundary point k = (0, 1, 0)", "valence_spin_splitting_meV": 0, "valence_spin_splitting_coefficient_α_eV_Å": 0, "conduction_spin_splitting_meV": 0, "conduction_spin_splitting_coefficient_α_eV_Å": 0}, "ground_state": {"method": "r²SCAN", "program": "dft", "energy_above_hull_meV_per_atom": 0, "magnetic_order": "none"}, "notes_on_the_results": {"notes": ["Without the coupling, neither edge is a threefold level that lies clear of the other bands, so no split-off energy is given."]}, "run_times": {"this_property": ["r²SCAN+SOC single point with band energies (11 atoms, 36 k-points, with a search for the band edges over many further k-points): 9 s on 16 vCPUs (Intel Xeon)."]}}